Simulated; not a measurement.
{"formula": "HgSbAs", "space_group": "R3m", "property": "plasma frequency and Fermi velocity", "method": {"name": "r²SCAN+rVV10", "program": "The DFT code and BoltzTraP2 26.3.1", "known_error": "In our tests on 28 metals, its plasma frequencies missed the measured ones by 13% in the median and were mostly too high, most of all in the magnets Fe and FeSn, at 1.7 and 2.6 times the measured."}, "notes": ["BoltzTraP2 interpolated the bands from 290 irreducible k-points. The sums over the Fermi surface are at 300 K, without spin–orbit coupling. The plasma frequency is Drude's, unscreened. All electrons are taken to have one mean free path λ, which isn't calculated. Correlations that make electrons heavier are left out."], "caution": "The crystal's structure or ground state is in some doubt; see the notes after the results.", "values": {"plasma_frequency_eV": 2.55, "rms_fermi_velocity_1e5_m_per_s": 6.24, "resistivity_times_mean_free_path_1e-16_ohm_m2": 50.9, "lowest_plasma_frequency_eV": 2.38, "highest_plasma_frequency_eV": 2.86, "resistivity_times_mean_free_path_along_best_axis_1e-16_ohm_m2": 43.1, "resistivity_times_mean_free_path_along_worst_axis_1e-16_ohm_m2": 55.9}, "structure": {"cell": {"a": 3.865, "c": 19.98}, "sites": [["Hg", "3a", 0, 0, 0], ["Sb", "3a", 0, 0, 0.4699], ["As", "3a", 0, 0, 0.2113]], "relaxed_in": "r²SCAN+rVV10", "starting_structure": "a calculated one from the Alexandria database"}, "ground_state": {"method": "r²SCAN+rVV10", "program": "dft", "energy_above_hull_meV_per_atom": 75, "magnetic_order": "none"}, "notes_on_the_results": {"notes": ["The plasma frequency is 2.38 eV in the ab plane and 2.86 along c, with a root mean square of 2.55.", "The resistivity times λ is 55.9 × 10⁻¹⁶ Ω m² in the ab plane and 43.1 along c, with a harmonic mean of 50.9.", "The remaining notes are on the crystal's structure and ground state.", "The crystal's strongest bonds, judged by their lengths, formed layers before its relaxation, and now form a three-dimensional network."]}, "run_times": {"this_property": ["r²SCAN+rVV10 single point with band energies, 3 runs (3 atoms, 500 k-points): from 15 s (bands at 320 k-points) to 24 s (bands at 290 k-points) on 4 vCPUs (AMD EPYC), summing to 55 s.", "BoltzTraP2, band interpolation and Boltzmann transport, 2 runs (3 atoms, 2 bands): 5 s (290 irreducible k-points) and 6 s (98 irreducible k-points) on 4 vCPUs (Intel Xeon).", "Together these used 4.4 vCPU-minutes."]}}